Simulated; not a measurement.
{"formula": "Y2Se3", "space_group": "Fddd", "property": "point defect", "of": {"defect": "Y vacancy", "site": ["Y", "16g", 0.125, 0.125, 0.3779]}, "method": {"name": "HSE06 supercell at one k-point, with the atoms held where r²SCAN+rVV10 left them after a search in PBEsol, and corrected for its size", "program": "VASP 6.6.1, with our DFT code for the band gap and the permittivities, and pydefect 0.10.1 for the correction", "known_error": "This sort of defect wasn't checked systematically, but donors' levels deeper than 0.1 eV were 0.3 eV from measured ones on average, and anion vacancies' 0.5 eV; it binds localised holes less deeply than our study in r²SCAN, by up to 2 eV in the widest gaps."}, "notes": ["Charges from +1 to −3 were calculated, in a supercell of 60 atoms whose images lie 11.5 Å apart. There, at one mean-value k-point, away from Γ, VASP relaxed 41 defect structures with PBEsol, and then, with r²SCAN+rVV10, the best at each charge that the defect held. A relaxation stops, often at its first step in the second functional, once it is predicted to gain under 4 meV more in the first or 8 meV in the second, and that gain is counted. One that runs out of steps may have up to 50 meV left. The size correction (after Kumagai and Oba) uses a static permittivity of 14.3 to 15.1 by axis. Of two sites it is on the one that is lowest at a charge of −3, by 0.25 eV in PBEsol. Its other charges were started only there, and on another site its levels may differ.", "At a charge of −1 or above, the vacancy's holes can bond the anions around it in many ways. So further starting structures brought those anions together, or moved one towards the empty site. The most promising new structures, if any, were also relaxed in r²SCAN+rVV10, and count where it finds them clearly lower. A still lower one isn't ruled out.", "Only the nearest neighbours are listed, so longer bonds may be left out.", "The remaining notes are on the crystal's structure and ground state.", "The gap in r²SCAN+rVV10 is typically 20 to 30% too narrow, by our tests."], "caution": "Some of these results are doubtful; see the notes after them.", "values": {"host_band_gap_eV": 2.07, "stable_charges": null, "transition_levels": [{"charges": "+1/-1", "above_valence_band_eV": null, "below_conduction_band_eV": null}, {"charges": "-1/-3", "above_valence_band_eV": 1.06, "below_conduction_band_eV": 1.02}]}, "structure": {"origin_choice": 2, "cell": {"a": 8.176, "b": 11.46, "c": 24.404}, "sites": [["Y", "16g", 0.125, 0.125, 0.0409], ["Y", "16g", 0.125, 0.125, 0.3779], ["Se", "16e", 0.368, 0.125, 0.125], ["Se", "32h", 0.1178, 0.3729, 0.2063]], "relaxed_in": "r²SCAN+rVV10", "starting_structure": "a calculated one from the Materials Project"}, "ground_state": {"method": "r²SCAN+rVV10", "program": "our DFT code", "energy_above_hull_meV_per_atom": 0, "magnetic_order": "none"}, "notes_on_the_results": {"notes": ["VASP then ran HSE06 on five of the defect's structures and on the perfect cell, with the atoms held. Those are the states that were stable in r²SCAN or might become so, and the hybrid hasn't tested any other charge. The valence-band top is the perfect cell's highest level, moved by r²SCAN's step from its k-point to the true top, and the gap of 2.1 eV is HSE06's by our DFT code.", "As the Fermi level rises through the gap, the defect's charge seems to go from +1 to −1, then −3. (+1/−1) isn't settled: at a charge of 0, its hole might trap itself in so polar a crystal, and no distortion that would trap it was calculated. Whatever that state's energy, the charges +1 and −1 cross 0.77 eV above the valence-band top and 1.31 eV below the conduction-band bottom, so the acceptor level is at least that deep. The charge of +1 may not be stable at all, since the state at a charge of 0 may lie lower. (−1/−3) lies 1.06 eV above the valence-band top and 1.02 eV below the conduction-band bottom. It takes more than one electron at once (negative U), and there the charge −2 lies 0.23 eV higher.", "Counting from the valence-band top, the study from r²SCAN+rVV10's energies, in the same gap, has (+1/−1) unsettled at 0.70 eV; (−1/−2) unsettled at 0.75 eV; (−2/−3) at 1.06 eV. That study's energy at a charge of −2 isn't plain r²SCAN's, whose self-interaction tends to spread a carrier. The trapped hole's energy is taken from its orbital, as calculated in the same structure without that carrier.", "At a charge of −3, its 6 nearest Se (at first 2.86 Å away) move about 0.1 Å outwards. At a charge of −1, its 6 nearest Se (at first 2.86 Å away) move by up to 0.3 Å outwards and 0.8 Å inwards, and two Se have formed a bond of 2.42 Å. At a charge of +1, one Se atom nearby moves 2.3 Å, into the empty site, and then has 2 Se at 2.43 to 2.46 Å.", "With self-interaction taken out, the study in r²SCAN traps a hole 1.06 eV from the valence-band top, at a charge of −2. Methods can differ by half an eV or more on such a carrier, even on one structure."]}, "run_times": {"this_property": ["Our DFT code, r²SCAN single point (20 atoms, 25 k-points): 19 s on 4 vCPUs (AMD EPYC).", "Our DFT code, r²SCAN single point (20 atoms, 96 k-points): 13 s on 16 vCPUs (AMD EPYC).", "Our DFT code, r²SCAN single point with band energies (20 atoms, 25 k-points, bands at 33 k-points): 14 s on 16 vCPUs (AMD EPYC).", "Our DFT code, r²SCAN single point with band energies (20 atoms, 25 k-points, bands at 8 k-points): 22 s on 4 vCPUs (AMD EPYC).", "Our DFT code, HSE06 single point with band energies (20 atoms, 25 k-points, bands at 1 k-point): 2.8 min on 32 vCPUs (AMD EPYC).", "Our DFT code, r²SCAN single point with band energies (20 atoms, 32 k-points, bands at 4 k-points): 20 s on 4 vCPUs (AMD EPYC).", "Our DFT code, r²SCAN DFPT Γ-point phonons, permittivity and Born charges with their ground state (20 atoms, 32 k-points, further k-points of its own for the field's response): 2.4 min on 16 vCPUs (AMD EPYC).", "pydefect, finite-size charge corrections, 52 runs: 2 to 5 s each on 4 vCPUs, summing to 2.2 min.", "Its runs, timed or not, include those on the perfect crystal, and the semilocal search for the defect's structures."]}}